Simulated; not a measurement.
{"formula": "Ca2Pt4Ga3Sn", "space_group": "P-4m2", "property": "relaxed structure and formation energy", "method": {"name": "r²SCAN", "program": "our DFT code", "known_error": "On alloys and other crystals with few anions or none in our tests, it missed measured formation enthalpies by 0.05 eV per atom and volumes by 1.5% on average. Its competing phases and elements may have used any of our builds. Put on one zero, their energies agreed within 0.13 meV per atom in nine of ten, but about one magnetic run in fifty ended in another state."}, "notes": ["A learned potential took the relaxation's first steps, and DFT finished it. No distortion of lower symmetry was looked for, except any that an order of spins or orbitals brings, so the crystal may be unstable against one.", "The values with spin–orbit coupling rest on a further run, with no atom moved. All the others leave it out. In our tests on six compounds, our DFT code and VASP differed by 0.01 eV per atom on average in the coupling's effect on the formation energy.", "The hull is built from a list of measured and predicted phases of these elements, in the same method. Most of those were relaxed by a learned potential and then loosely by DFT, which in a few left the potential's cell as it was.", "In our tests the cohesive energies of 22 transition metals missed by 0.4 eV per atom on average, and a compound carries its elements' errors in proportion.", "The states at the Fermi level are averaged over about 0.1 eV.", "A label such as Pt1 counts that element's sites, in the structure's order.", "The formation energy is relative to fcc Ca, fcc Pt, α-Ga and grey Sn.", "Our list of phases has no other structure of this formula, so none was compared.", "r²SCAN puts grey tin, the reference for Sn, about 0.1 eV per atom too far below white tin, the metal (against the real difference in Mehl et al., arXiv:2010.07168). So a metal's formation energy can be about 0.1 eV too high for each Sn atom, as our fit to measured intermetallics also finds, with a wide scatter. That changes its energy above the hull only where elemental Sn is a competing phase."], "values": {"formation_energy_eV_per_atom": -0.902, "energy_above_hull_meV_per_atom": 25, "cohesive_energy_eV_per_atom": 4.77, "band_gap_eV": 0.0, "states_at_fermi_level_per_eV_per_atom": 0.44, "unenhanced_sommerfeld_coefficient_mJ_per_K2_per_mol_of_atoms": 1.05, "density_g_per_cm3": 10.2, "volume_Å3_per_atom": 19.35, "magnetic_order": "none", "formation_energy_with_spin_orbit_eV_per_atom": -0.878, "band_gap_with_spin_orbit_eV": 0.0, "states_at_fermi_level_with_spin_orbit_per_eV_per_atom": 0.45, "dimensions_of_bonding": 3, "is_polar": false, "nearest_neighbours_Å": {"Pt–Ga": 2.46, "Pt–Sn": 2.64, "Ca–Pt": 3.21}, "neighbours": {"Ca": "8 Pt (4 at 3.21 and 4 at 3.40 Å), 6 Ga (4 at 3.23 and 2 at 3.51 Å) and 2 Sn at 3.51 Å", "Pt1 and Pt2": "4 Ga at 2.53 Å, 4 Pt at 2.97 Å and 4 Ca at 3.40 Å [distorted cuboctahedron]", "Pt3": "3 Ga (1 at 2.46 and 2 at 2.64 Å), 2 Sn at 2.64 Å and 4 Ca at 3.21 Å", "Ga1": "4 Pt at 2.64 Å, 4 Sn at 2.97 Å and 4 Ca at 3.51 Å [distorted cuboctahedron]", "Ga2": "5 Pt (1 at 2.46 and 4 at 2.53 Å) and 4 Ca at 3.23 Å", "Sn": "4 Pt at 2.64 Å, 4 Ga at 2.97 Å and 4 Ca at 3.51 Å [distorted cuboctahedron]"}, "lowest_mixture_of_other_formulas": [{"formula": "CaPt2Ga2", "space_group": "P4/nmm", "share_of_atoms": 0.75, "formation_energy_eV_per_atom": -0.955, "structure_is_from": "OQMD"}, {"formula": "CaPtSn", "space_group": "Pnma", "share_of_atoms": 0.15, "formation_energy_eV_per_atom": -1.0, "structure_is_from": "the Materials Project"}, {"formula": "PtSn", "space_group": "P6_3/mmc", "share_of_atoms": 0.1, "formation_energy_eV_per_atom": -0.607, "structure_is_from": "the Materials Project"}], "energy_above_that_mixture_meV_per_atom": 25}, "structure": {"cell": {"a": 4.203, "c": 10.956}, "sites": [["Ca", "2g", 0, 0.5, 0.2439], ["Pt", "1a", 0, 0, 0], ["Pt", "1b", 0.5, 0.5, 0], ["Pt", "2g", 0, 0.5, 0.6462], ["Ga", "1c", 0.5, 0.5, 0.5], ["Ga", "2g", 0, 0.5, 0.8707], ["Sn", "1d", 0, 0, 0.5]], "relaxed_in": "r²SCAN", "before_relaxation": {"source": "a calculated one from the Alexandria database", "space_group": "P-4m2", "cell": {"a": 4.23, "c": 11.108}, "sites": [["Ca", "2g", 0, 0.5, 0.2443], ["Pt", "1a", 0, 0, 0], ["Pt", "1b", 0.5, 0.5, 0], ["Pt", "2g", 0, 0.5, 0.6466], ["Ga", "1c", 0.5, 0.5, 0.5], ["Ga", "2g", 0, 0.5, 0.87], ["Sn", "1d", 0, 0, 0.5]]}}, "notes_on_the_results": {"notes": ["No lower state came from starting with parallel or opposed spins. The first, coarse run had moments, which died in the relaxation."]}, "run_times": {"relaxation_and_ground_state": ["The learned potential PET-MAD, first guess at the structure, which DFT may not use (10 atoms): 15 s on 4 vCPUs (AMD EPYC).", "Our DFT code, r²SCAN single point, 11 runs (10 atoms): from 14 s (196 k-points, light settings) to 36 s (196 k-points, spin-polarised, light settings) on 4 vCPUs (AMD EPYC), summing to 4.4 min.", "Our DFT code, r²SCAN single point, 2 runs (20 atoms, spin-polarised, light settings): 13 s (98 k-points) and 21 s (108 k-points) on 16 vCPUs (AMD EPYC).", "Our DFT code, r²SCAN relaxation, 2 runs (10 atoms, 196 k-points, spin-polarised, 7 steps): 22 to 26 s each on 16 vCPUs (AMD EPYC).", "Our DFT code, r²SCAN single point with band energies (10 atoms, 256 k-points, bands at 115 k-points): 14 s on 16 vCPUs (AMD EPYC).", "Our DFT code, r²SCAN single point with density of states (10 atoms, 147 k-points, 1,176-point k-mesh for the density of states): 12 s on 16 vCPUs (AMD EPYC).", "Our DFT code, r²SCAN+SOC single point with density of states (10 atoms, 147 k-points, 1,176-point k-mesh for the density of states): 42 s on 16 vCPUs (AMD EPYC).", "Together these used 58 vCPU-minutes."]}}